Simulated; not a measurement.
{"formula": "BaFe12O19", "space_group": "P6_3/mmc", "property": "the band gap in the modified Becke–Johnson potential, a semilocal stand-in for a hybrid", "method": {"name": "the mBJ potential, starting from the crystal as relaxed in r²SCAN+U (U = 2.5 eV on Fe)", "program": "VASP 6.6.1", "in_general": "Tran and Blaha's potential (2009) is made for gaps. It is self-consistent on the ground state's structure and magnetic order, without spin–orbit coupling. In our tests against measured gaps, it erred by 0.2 eV without bias for 29 common s–p semiconductors, where r²SCAN was 0.55 too low. mBJ averaged 0.7 too low for wide-gap insulators, 0.4 for empty d shells and 1.3 for copper(I). Open d shells can be far off. VASP gives the potential and its levels, and our own scripts find the band edges."}, "structure": {"cell": {"a": 5.912, "c": 23.184}, "sites": [["Ba", "2c", "1/3", "2/3", 0.25], ["Fe", "2a", 0, 0, 0], ["Fe", "2b", 0, 0, 0.25], ["Fe", "4f", "1/3", "2/3", 0.5273], ["Fe", "4f", "1/3", "2/3", 0.6904], ["Fe", "12k", 0.1686, 0.3372, 0.1083], ["O", "4e", 0, 0, 0.1514], ["O", "4f", "1/3", "2/3", 0.0548], ["O", "6h", 0.818, 0.636, 0.25], ["O", "12k", 0.1566, 0.3132, 0.5521], ["O", "12k", 0.4977, -0.0046, 0.1494]], "relaxed_in": "r²SCAN+U (U = 2.5 eV on Fe)", "starting_structure": "a measured one from the Crystallography Open Database"}, "values": {"band_gap_in_mBJ_in_eV": null, "excess_of_the_least_direct_gap_over_the_band_gap_in_mBJ_in_eV": null}, "notes_on_the_results": {"notes": ["Band gap in mBJ, by VASP, on the structure and in the magnetic order that r²SCAN+U gave: not settled, since the electrons did not reach self-consistency. VASP's last run ended with a residual of 0.0634 in the density, where under 0.02 is needed."]}, "run_times": {"this_calculation": ["VASP, mBJ ground state and band-edge search, including its r²SCAN start, with its SCF unconverged (64 atoms, 16 k-points, spin-polarised): 5.9 h on 16 vCPUs (Intel Xeon)."]}}